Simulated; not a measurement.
{"formula": "PbUO2(SeO3)2", "space_group": "Pmc2_1", "property": "point defect", "of": {"defect": "Cl on O's site", "site": ["O", "4c", 0.3518, 0.3509, 0.6135]}, "method": {"name": "r²SCAN supercell at one k-point, searched from several starting structures in PBEsol, relaxed in VASP, given its energies by single points in our DFT code, corrected for its size, and set against HSE06's band edges", "program": "VASP 6.6.1 for the supercells' structures, with our DFT code for their energies, our DFT code for the band edges and the permittivity, our DFT code for the search for higher spins, and pydefect 0.10.1 for the correction", "known_error": "Twenty donors' levels were 0.15 eV from measured ones on average, but the seven deeper than 0.1 eV were 0.4 off and the worst 1.4; formation energies were 0.5 eV off for Schottky and Frenkel pairs, nearly all in halides, and a like calculation of neutral oxygen vacancies was 0.8 eV off. All those tests but the oxygen vacancies' had VASP's energies for the supercells, and not our DFT code's. For those energies the cells weren't relaxed again in our DFT code, which would usually change the energies only slightly. A capture's relaxation and emission peak are more sensitive to that."}, "notes": ["The remaining notes are on the crystal's structure and ground state.", "Where empty 5f levels set the gap, that in r²SCAN can be far narrower than a hybrid functional's, and we haven't tested it against measurement.", "With spin–orbit coupling a gap in r²SCAN is usually too narrow, so it needn't be nearer the real one than the gap without."], "caution": "Some of these results are doubtful; see the notes after them.", "structure": {"cell": {"a": 11.955, "b": 5.922, "c": 11.464}, "sites": [["Pb", "2a", 0, 0.0082, 0], ["Pb", "2b", 0.5, 0.4377, 0.2003], ["U", "4c", 0.2481, 0.5039, 0.4454], ["Se", "2a", 0, 0.3531, 0.2516], ["Se", "2b", 0.5, 0.1043, 0.9326], ["Se", "4c", 0.2677, 0.1391, 0.669], ["O", "2a", 0, 0.0893, 0.1995], ["O", "2b", 0.5, 0.1993, 0.7948], ["O", "4c", 0.1073, 0.3318, 0.3503], ["O", "4c", 0.1529, 0.3249, 0.0313], ["O", "4c", 0.1652, 0.1975, 0.5692], ["O", "4c", 0.2197, 0.2508, 0.7951], ["O", "4c", 0.3463, 0.3406, 0.3589], ["O", "4c", 0.3518, 0.3509, 0.6135], ["O", "4c", 0.3902, 0.245, 0.9969]], "relaxed_in": "r²SCAN", "starting_structure": "a measured one from the Crystallography Open Database"}, "values": {"host_band_gap_eV": 3.55, "stable_charges": [1, 0, -1], "transition_levels": [{"charges": "+1/0", "above_valence_band_eV": 2.58, "below_conduction_band_eV": 0.97}, {"charges": "0/-1", "above_valence_band_eV": 2.79, "below_conduction_band_eV": 0.76}], "formation_energy_with_fermi_level_at_valence_band_top_eV": {"+1": -1.0, "0": 1.58, "-1": 4.36}, "formation_energy_with_fermi_level_in_mid_gap_eV": 0.77, "growth_for_these_energies": {"favours_the_defect": "most", "chemical_potentials_from_elements_at_0_K_eV": {"Cl": -1.2, "O": -1.28}, "in_equilibrium_with": ["Cl₂ gas at 1000 K and 1 bar", "elemental Se", "solid U₃O₈", "solid Pb₃(SeO₃)₂Cl₂ (structure by analogy)"]}, "unpaired_electrons": {"+1": 0, "0": 1, "-1": null}, "capture_of_a_carrier": {"charge_before": 0, "captures": "hole", "zero_phonon_line_eV": 2.58, "relaxation_energy_eV": 1.46, "mean_phonon_energy_meV": 43, "huang_rhys_factor": null, "classical_barrier_to_nonradiative_capture_eV": 0.22, "emission_peak_if_radiative_eV": 1.12, "emission_width_at_300_K_eV": 0.71}}, "ground_state": {"method": "r²SCAN", "program": "our DFT code", "energy_above_hull_meV_per_atom": 0, "magnetic_order": "none"}, "notes_on_the_results": {"notes": ["Those differ slightly, which adds to the error of any difference between the runs, and can by itself fail a check.", "Charges from +1 to −1 were calculated, in a supercell of 96 atoms whose images lie 11.8 Å apart. There, at one mean-value k-point, away from Γ, VASP relaxed twelve defect structures with PBEsol, and then, with r²SCAN, the best at each charge that the defect held. A relaxation stops, often at its first step in the second functional, once it is predicted to gain under 4 meV more in the first or 8 meV in the second, and that gain is counted. One that runs out of steps may have up to 50 meV left. The size correction (after Kumagai and Oba) uses a static permittivity of 8.1 to 18.6 by axis. Of three sites it is on the one that is lowest at a charge of +1, by 0.24 and 0.42 eV in PBEsol. Its other charges were started only there, and on another site its levels may differ. Of the nine sites that O has, only three were calculated.", "Aligned by the mean electrostatic potential, HSE06's valence-band top lies 0.44 eV below r²SCAN's, and its conduction-band bottom 0.94 eV above r²SCAN's, whose gap is 2.16 eV with the supercell's settings. These values leave out spin–orbit coupling, which narrows the ground state's gap by 0.19 eV. Unless it is said below, a deep level stays put while those edges move, so its depth changes by that edge's shift.", "The formation energies and levels are from single points in our DFT code with r²SCAN, at the same k-point, on the structures that VASP relaxed: the perfect cell's and the defect's at charges of +1, 0 and −1. The elements' energies are our DFT code's too, as the chemical potentials are. The structures, the spins, the orbitals that decide which states count and the relaxation that follows a capture are VASP's. So are r²SCAN's own gap and band edges above, and the energy by which the perfect crystal traps a carrier, which therefore compares only roughly with the energies here.", "At a charge of +1, it has 1 Se at 2.74 Å, 1 Pb at 2.79 Å, 1 U at 2.83 Å and 5 O at 2.92 to 3.29 Å, where O had 1 Se at 1.73 Å, 1 Pb at 2.39 Å, 1 U at 2.46 Å and 5 O at 2.46 to 2.92 Å, and lies 0.6 Å off the site, and one Se atom has moved 1.3 Å away from the defect's site. At a charge of 0, with one unpaired electron and 51% of the atoms' spin on one Se, it has 1 Pb at 2.69 Å, 1 U at 2.79 Å, 2 Se at 2.89 to 3.22 Å and 5 O at 2.92 to 3.22 Å, where O had 1 Se at 1.73 Å, 1 Pb at 2.39 Å, 1 U at 2.46 Å and 4 O at 2.46 to 2.92 Å, and lies 0.8 Å off the site, and one Se atom has moved 0.8 Å away from the defect's site. At a charge of −1, it has 1 Pb at 2.65 Å, 1 U at 2.77 Å, 5 O at 2.91 to 3.14 Å and 2 Se at 3.04 to 3.19 Å, where O had 1 Se at 1.73 Å, 1 Pb at 2.39 Å, 1 U at 2.46 Å and 4 O at 2.46 to 2.92 Å, and lies 0.9 Å off the site, and one Se atom has moved 0.8 Å away from the defect's site.", "Where a closed shell's last filled and first empty orbitals lay close in energy and were at least partly localised, our DFT code relaxed it in r²SCAN both without spin and as a triplet. For the charge of −1, where they lay 0.08 eV apart, the triplet lies 0.79 eV higher than the closed shell once the spread carriers have moved with the band edges (0.15 eV lower before). So the spin at −1 is unsure in r²SCAN. No state with opposed spins and no net moment was sought.", "At a charge of 0 the defect can capture a hole from the valence-band top, which frees 2.58 eV. The atoms then move, by 11.3 amu^½ Å in mass-weighted distance, and give 1.46 eV to phonons, so the emission peaks at 1.12 eV. Of that relaxation, 0.31 eV is the correction for the cell's size, mostly for the ions' polarisation beyond it. The motion and its forces are only those within the cell. By the forces that set off that motion, the phonons' mean energy is 43 meV, and so the Huang–Rhys factor is 34. That makes the band 0.59 eV wide at half its height in the cold, and 0.71 eV at 300 K. The two states' parabolas cross 0.22 eV up, which is the classical barrier to capture without light. Any error in HSE06's gap passes into these energies. Stiff modes rule the phonons' mean energy, and far softer ones the atoms' motion, so that Huang–Rhys factor can't be trusted. The hole is taken from its band's edge, though by this method it first traps itself in this crystal, by 0.52 eV, which would lower the zero-phonon line by as much. In our tests in GaN, this method's emission peaks were 0.15 to 0.9 eV too low.", "Much of the conduction-band bottom lies on U, whose 5f levels r²SCAN misplaces, so the defect's levels are less sure than usual.", "Cl₂ and O₂ are taken as no richer than at 1000 K and 1 bar, and all else is at 0 K. With the Fermi level less than 1.00 eV above the valence-band top its energy is below zero, so it would form until it had pushed the Fermi level back. The supercell's shape and volume were held, and the strain around this Cl reaches its images, so the formation energies may be too high or too low.", "The level (0/−1) lies inside r²SCAN's own conduction band, and would leave the gap if it moved with that edge to HSE06's. By this method, the last electron at a charge of −1 is bound hardly more deeply, if at all, than one that traps itself in the perfect crystal, which gains 0.74 eV with its self-interaction avoided. So it may belong or pass to the host, and that charge may not be stable. The charge 0 is stable by only 0.10 eV, which is within this method's error, so it may not be stable at all. Only the nearest neighbours are listed, so longer bonds may be left out. In such a compound of Pb, HSE06's gap may be too wide as well as too narrow, and the levels' depths err with it. The edges' error also passes into the formation energies of charged states, and of those with a shallow or localised carrier.", "The remaining notes are on the crystal's structure and ground state.", "The ground state's band edges weren't searched for again with spin–orbit coupling, so its gap with that may be too wide."]}, "run_times": {"this_property": ["Our DFT code, r²SCAN single point (48 atoms, 12 k-points): 48 s on 4 vCPUs (AMD EPYC).", "Our DFT code, HSE06 single point (48 atoms, 8 k-points): 4.3 min on 32 vCPUs (AMD EPYC).", "Our DFT code, r²SCAN single point with band energies (48 atoms, 45 k-points, bands at 4 k-points): 28 s on 16 vCPUs (AMD EPYC).", "Our DFT code, r²SCAN DFPT Γ-point phonons, permittivity and Born charges with their ground state (48 atoms, 24 k-points, 96-point k-mesh for the field's response in a reduced basis): 5.6 h on 16 vCPUs (AMD EPYC).", "pydefect, finite-size charge corrections, 14 runs: 2 to 4 s each on 4 vCPUs, summing to 37 s.", "Our DFT code, r²SCAN relaxation of a supercell's atoms, to compare its spins (96 atoms, 1 k-point, 10 steps): 22 min on 4 vCPUs (Intel Xeon).", "Our DFT code, r²SCAN relaxation of a supercell's atoms, to compare its spins (96 atoms, 1 k-point, spin-polarised, 7 steps): 23 min on 16 vCPUs (Intel Xeon).", "Our DFT code, r²SCAN single point, 4 runs (96 atoms, 1 k-point): from 4.4 min (charged cell) to 6.7 min (spin-polarised) on 4 vCPUs (Intel Xeon), summing to 22 min.", "Its runs, timed or not, include those on the perfect crystal, and any on an element, but not those behind its hull of competing phases."]}}